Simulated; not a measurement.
{"formula": "Ba2IrSi", "space_group": "P-3m1", "property": "plasma frequency and Fermi velocity", "method": {"name": "r²SCAN", "program": "The DFT code and BoltzTraP2 26.3.1", "known_error": "In our tests on 28 metals, its plasma frequencies missed the measured ones by 13% in the median and were mostly too high, most of all in the magnets Fe and FeSn, at 1.7 and 2.6 times the measured."}, "notes": ["BoltzTraP2 interpolated the bands from 202 irreducible k-points. The sums over the Fermi surface are at 300 K, without spin–orbit coupling. The plasma frequency is Drude's, unscreened. All electrons are taken to have one mean free path λ, which isn't calculated. Correlations that make electrons heavier are left out."], "structure": {"cell": {"a": 5.556, "c": 4.625}, "sites": [["Ba", "2d", "1/3", "2/3", 0.2252], ["Ir", "1a", 0, 0, 0], ["Si", "1b", 0, 0, 0.5]], "relaxed_in": "r²SCAN", "starting_structure": "a calculated one from the Alexandria database"}, "values": {"plasma_frequency_eV": 3.36, "rms_fermi_velocity_1e5_m_per_s": 5.62, "resistivity_times_mean_free_path_1e-16_ohm_m2": 25.0, "lowest_plasma_frequency_eV": 1.84, "highest_plasma_frequency_eV": 5.2, "resistivity_times_mean_free_path_along_best_axis_1e-16_ohm_m2": 10.9, "resistivity_times_mean_free_path_along_worst_axis_1e-16_ohm_m2": 69.3}, "ground_state": {"method": "r²SCAN", "program": "dft", "energy_above_hull_meV_per_atom": 60, "magnetic_order": "none"}, "notes_on_the_results": {"notes": ["The plasma frequency is 1.84 eV in the ab plane and 5.20 along c, with a root mean square of 3.36. On their own k-mesh, these sums have 0.42 states per eV and atom at the Fermi level.", "The resistivity times λ is 69.3 × 10⁻¹⁶ Ω m² in the ab plane and 10.9 along c, with a harmonic mean of 25.0."]}, "run_times": {"this_property": ["r²SCAN single point with band energies, 3 runs (4 atoms, 432 k-points): from 20 s (bands at 88 k-points) to 28 s (bands at 202 k-points) on 4 vCPUs (Intel Xeon), summing to 73 s.", "BoltzTraP2, band interpolation and Boltzmann transport, 2 runs (4 atoms, 2 bands): 3 s (88 irreducible k-points) and 3 s (202 irreducible k-points) on 4 vCPUs (AMD EPYC).", "Together these used 5.3 vCPU-minutes."]}}